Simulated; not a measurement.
{"formula": "SmMnO3", "space_group": "Pnma", "property": "phonon spectrum", "method": {"name": "harmonic phonons by finite displacements in r²SCAN+U", "program": "Our DFT code for the forces and phonopy 4.13 for the interpolation, with our own scripts for the force constants and sums", "known_error": "In our tests of r²SCAN on magnetic insulators, mostly with a U, the highest optical frequency at Γ, without any longitudinal shift, was typically 1% from the measured one and at worst 35% (17 crystals), and the entropy, which lacks the spins' part, up to 22% too low (4)."}, "notes": ["The force constants are from frozen waves at 8 distinct wavevectors, on a superlattice that is at least 10 Å across.", "The LO–TO splitting is from Born charges and ε∞ found by perturbation theory in our DFT code with PBEsol+U, on the crystal as relaxed in PBEsol+U, with a U of 3.9 eV on Mn, so the longitudinal modes and the highest frequency are less sure than the rest.", "The optical frequencies at Γ are without the shift of the longitudinal modes.", "The sums over the modes are given whether or not the crystal survives to each temperature, and leave out anharmonicity, thermal expansion and the spins' part.", "The sums also lack the part of the 4f electrons that are held in the core.", "An instability between the calculated wavevectors could be missed, as could a weak one to a uniform strain.", "The Debye temperature is that of a Debye spectrum with the same mean frequency, and can lie far from the usual one, which rests on the sound waves.", "The dispersion's lines are in the reciprocal axes of the conventional cell, and run from Γ up to the wave that doubles the primitive cell. A point with * is interpolated, which is least sure for the lowest branches, and can make a real mode imaginary. At ζ = 0 the longitudinal modes have their shift for that direction.", "Wavevectors q are in the reciprocal axes of the conventional cell.", "Our tests of these vibrations against measurement had no crystal with a partly filled 4f shell in the core.", "The remaining notes are on the crystal's structure and ground state.", "Sm is calculated as trivalent, with its 4f electrons held in the core, so their moment and levels are left out. Its PAW file is pslibrary's, regenerated with an added f projector that was set by agreement with VASP.", "Sm's empty 4f level may really lie below the conduction band, and narrow the gap.", "In our tests on oxides, the gap in r²SCAN with a U missed measured ones by 0.5 eV on average, and was about as often too wide as too narrow.", "r²SCAN+U can choose the wrong magnetic order, or give one to a crystal that really has none."], "values": {"has_imaginary_modes": false, "highest_frequency_cm-1": 658, "optical_frequencies_at_gamma_cm-1": [90, 104, 114, 115, 120, 143, 145, 166, 167, 172, 177, 185, 187, 199, 202, 229, 259, 262, 263, 273, 278, 284, 295, 303, 307, 317, 322, 326, 329, 330, 338, 338, 344, 350, 357, 368, 379, 399, 431, 452, 454, 454, 468, 481, 489, 498, 510, 514, 527, 532, 556, 559, 561, 569, 571, 584, 616], "highest_longitudinal_frequency_at_gamma_cm-1": 658, "frequencies_at_zone_boundary_cm-1": {"q = (1/2, 0, 1/2)": [70, 70, 104, 104, 107, 107, 111, 111, 118, 118, 158, 158, 172, 172, 191, 191, 209, 209, 234, 234, 255, 255, 278, 278, 279, 279, 297, 297, 315, 315, 348, 348, 348, 348, 355, 355, 386, 386, 390, 390, 402, 402, 417, 417, 444, 444, 511, 511, 527, 527, 532, 532, 554, 554, 569, 569, 584, 584, 596, 596], "q = (0, 1/2, 0)": [74, 74, 77, 77, 112, 112, 122, 122, 130, 130, 140, 140, 187, 187, 191, 191, 219, 219, 240, 240, 259, 259, 268, 268, 285, 285, 308, 308, 312, 312, 325, 325, 335, 335, 356, 356, 363, 363, 408, 408, 428, 428, 454, 454, 467, 467, 485, 485, 493, 493, 514, 514, 539, 539, 546, 546, 592, 592, 651, 651], "q = (1/2, 0, 0)": [77, 77, 86, 86, 112, 112, 124, 124, 128, 128, 132, 132, 172, 172, 200, 200, 220, 220, 231, 231, 245, 245, 274, 274, 301, 301, 310, 310, 315, 315, 335, 335, 340, 340, 352, 352, 383, 383, 396, 396, 432, 432, 448, 448, 462, 462, 488, 488, 501, 501, 524, 524, 539, 539, 565, 565, 590, 590, 612, 612], "q = (1/2, 1/2, 0)": [82, 82, 82, 82, 100, 100, 100, 100, 143, 143, 143, 143, 206, 206, 206, 206, 220, 220, 220, 220, 250, 250, 250, 250, 297, 297, 297, 297, 322, 322, 322, 322, 372, 372, 372, 372, 390, 390, 390, 390, 426, 426, 426, 426, 486, 486, 486, 486, 500, 500, 500, 500, 533, 533, 533, 533, 620, 620, 620, 620], "q = (0, 0, 1/2)": [85, 85, 88, 88, 93, 93, 124, 124, 124, 124, 148, 148, 177, 177, 207, 207, 209, 209, 241, 241, 248, 248, 262, 262, 292, 292, 296, 296, 307, 307, 313, 313, 343, 343, 369, 369, 372, 372, 399, 399, 426, 426, 426, 426, 445, 445, 497, 497, 507, 507, 534, 534, 541, 541, 564, 564, 616, 616, 620, 620], "q = (1/2, 1/2, 1/2)": [85, 85, 85, 85, 102, 102, 102, 102, 136, 136, 136, 136, 196, 196, 196, 196, 241, 241, 241, 241, 253, 253, 253, 253, 274, 274, 274, 274, 322, 322, 322, 322, 374, 374, 374, 374, 386, 386, 386, 386, 416, 416, 416, 416, 463, 463, 463, 463, 514, 514, 514, 514, 566, 566, 566, 566, 603, 603, 603, 603], "q = (0, 1/2, 1/2)": [87, 87, 100, 100, 104, 104, 110, 110, 119, 119, 124, 124, 212, 212, 215, 215, 220, 220, 231, 231, 246, 246, 256, 256, 265, 265, 293, 293, 317, 317, 324, 324, 335, 335, 352, 352, 407, 407, 407, 407, 414, 414, 441, 441, 470, 470, 471, 471, 501, 501, 509, 509, 535, 535, 558, 558, 626, 626, 628, 628]}, "dispersion_cm-1": {"(ζ, 0, 0)": {"ζ = 0": [0, 0, 0, 90, 104, 114, 115, 120, 143, 145, 166, 167, 172, 177, 185, 187, 199, 206, 229, 262, 263, 273, 278, 283, 292, 295, 303, 307, 322, 323, 326, 329, 330, 338, 338, 344, 357, 368, 379, 399, 431, 433, 452, 454, 454, 468, 484, 489, 498, 510, 527, 532, 532, 556, 561, 569, 571, 584, 596, 616], "ζ = 1/4*": [45, 50, 69, 92, 96, 117, 118, 122, 136, 140, 141, 153, 174, 175, 196, 201, 205, 207, 222, 255, 256, 261, 280, 281, 289, 293, 306, 313, 316, 322, 329, 333, 337, 340, 344, 349, 370, 371, 388, 402, 426, 430, 444, 453, 464, 472, 479, 499, 507, 508, 514, 522, 531, 555, 562, 569, 577, 596, 597, 617], "ζ = 1/2": [77, 77, 86, 86, 112, 112, 124, 124, 128, 128, 132, 132, 172, 172, 200, 200, 220, 220, 231, 231, 245, 245, 274, 274, 301, 301, 310, 310, 315, 315, 335, 335, 340, 340, 352, 352, 383, 383, 396, 396, 432, 432, 448, 448, 462, 462, 488, 488, 501, 501, 524, 524, 539, 539, 565, 565, 590, 590, 612, 612]}, "(0, ζ, 0)": {"ζ = 0": [0, 0, 0, 90, 104, 114, 115, 120, 143, 145, 166, 167, 177, 178, 185, 199, 202, 207, 229, 259, 262, 263, 273, 278, 284, 295, 303, 307, 317, 322, 326, 329, 330, 338, 339, 344, 350, 357, 379, 399, 431, 452, 454, 454, 454, 468, 481, 489, 498, 510, 514, 527, 532, 556, 559, 561, 569, 584, 616, 658], "ζ = 1/4*": [39, 40, 69, 93, 105, 106, 110, 125, 134, 139, 156, 157, 182, 185, 185, 199, 204, 218, 227, 256, 262, 262, 264, 281, 286, 289, 299, 306, 314, 314, 322, 334, 337, 337, 345, 353, 357, 365, 390, 391, 431, 449, 453, 454, 455, 476, 482, 488, 496, 502, 507, 529, 530, 544, 550, 553, 586, 588, 631, 658], "ζ = 1/2": [74, 74, 77, 77, 112, 112, 122, 122, 130, 130, 140, 140, 187, 187, 191, 191, 219, 219, 240, 240, 259, 259, 268, 268, 285, 285, 308, 308, 312, 312, 325, 325, 335, 335, 356, 356, 363, 363, 408, 408, 428, 428, 454, 454, 467, 467, 485, 485, 493, 493, 514, 514, 539, 539, 546, 546, 592, 592, 651, 651]}, "(0, 0, ζ)": {"ζ = 0": [0, 0, 0, 90, 104, 114, 115, 121, 143, 145, 166, 167, 172, 177, 187, 199, 200, 202, 259, 262, 263, 268, 273, 278, 284, 295, 304, 307, 317, 326, 329, 330, 335, 338, 338, 344, 350, 357, 368, 379, 414, 431, 454, 454, 468, 481, 489, 492, 510, 511, 514, 527, 532, 559, 561, 569, 571, 584, 616, 634], "ζ = 1/4*": [48, 53, 88, 96, 97, 109, 110, 118, 132, 137, 143, 160, 173, 182, 193, 197, 212, 213, 247, 250, 253, 260, 271, 276, 282, 294, 298, 303, 308, 313, 315, 324, 340, 348, 356, 357, 358, 371, 375, 383, 422, 422, 435, 456, 465, 465, 479, 505, 513, 521, 522, 522, 526, 550, 561, 568, 594, 597, 622, 632], "ζ = 1/2": [85, 85, 88, 88, 93, 93, 124, 124, 124, 124, 148, 148, 177, 177, 207, 207, 209, 209, 241, 241, 248, 248, 262, 262, 292, 292, 296, 296, 307, 307, 313, 313, 343, 343, 369, 369, 372, 372, 399, 399, 426, 426, 426, 426, 445, 445, 497, 497, 507, 507, 534, 534, 541, 541, 564, 564, 616, 616, 620, 620]}}, "density_of_states": {"bin_width_cm-1": 40, "percent_of_modes": [0, 3, 10, 7, 5, 8, 8, 9, 9, 7, 6, 6, 7, 7, 4, 5, 0]}, "mean_frequency_cm-1": 329, "mean_frequency_by_element_cm-1": {"Sm": 137, "Mn": 287, "O": 407}, "debye_temperature_of_the_mean_frequency_K": 631, "widest_gap_cm-1": 0, "zero_point_energy_meV_per_atom": 61.2, "vibrational_free_energy_meV_per_atom": {"50 K": 61, "100 K": 60, "200 K": 50, "298 K": 33, "600 K": -56, "1000 K": -230}, "vibrational_entropy_J_per_K_mol_atoms": {"50 K": 1.2, "100 K": 4.7, "200 K": 12.9, "298 K": 20.1, "600 K": 35.4, "1000 K": 47.7}, "isochoric_heat_capacity_J_per_K_mol_atoms": {"50 K": 2.8, "100 K": 7.9, "200 K": 15.9, "298 K": 19.8, "600 K": 23.4, "1000 K": 24.4}, "isochoric_specific_heat_at_298_K_J_per_g_K": 0.391, "mean_on_site_force_constant_N_per_m": {"Sm": 213, "Mn": 325, "O": 171}, "rms_displacement_along_one_axis_at_298_K_Å": {"Sm": 0.066, "Mn": 0.063, "O": 0.076}, "rms_displacement_along_one_axis_at_0_K_Å": {"Sm": 0.031, "Mn": 0.037, "O": 0.055}, "rms_displacement_by_axis_at_298_K_Å": {"Sm": {"a": 0.065, "b": 0.065, "c": 0.069}, "Mn": {"a": 0.07, "b": 0.058, "c": 0.06}, "O": {"a": 0.08, "b": 0.074, "c": 0.075}}}, "measured": ["Measured: highest zone-centre phonon 606.6 cm⁻¹ (polarized micro-Raman at room temperature)."], "structure": {"cell": {"a": 5.867, "b": 7.503, "c": 5.365}, "sites": [["Sm", "4c", 0.0781, 0.25, 0.4833], ["Mn", "4a", 0, 0, 0], ["O", "4c", 0.4709, 0.25, 0.6004], ["O", "8d", 0.1785, 0.5492, 0.7087]], "relaxed_in": "r²SCAN+U (U = 1.7 eV on Mn)", "starting_structure": "a measured one from the Crystallography Open Database"}, "ground_state": {"method": "r²SCAN+U", "program": "our DFT code", "energy_above_hull_meV_per_atom": 0, "magnetic_order_without_4f_moments": "ferromagnetic"}, "notes_on_the_results": {"notes": ["The zone's boundary is listed only where a wave doubles the cell. The softest mode there has 80% of its kinetic energy on Sm and 11% on Mn. Sm moves furthest.", "The spectrum has no gap wider than 6 cm⁻¹.", "The forces are those of its calculated ferromagnetic order at 0 K.", "The remaining notes are on the crystal's structure and ground state.", "The gap depends on the magnetic order: on the k-points of the final runs in r²SCAN+U, an order with opposed spins at +4.5 meV per Mn has a gap about 1.0 eV wider than the given order's."]}, "run_times": {"this_property": ["Our DFT code, r²SCAN+U single point, 81 runs (spin-polarised): from 27 s (20 atoms, 256 k-points) to 4.1 min (40 atoms, 128 k-points) on 16 vCPUs, summing to 3.2 h.", "Our DFT code, PBEsol+U single point, 5 runs (20 atoms, spin-polarised): from 7 s (24 k-points, light settings) to 50 s (160 k-points) on 4 vCPUs (AMD EPYC), summing to 1.7 min.", "Our DFT code, PBEsol+U single point (20 atoms, 192 k-points, spin-polarised): 14 s on 16 vCPUs (AMD EPYC).", "Our DFT code, PBEsol+U search for the lowest filling of the orbitals, 2 runs (20 atoms, 18 k-points, spin-polarised, light settings): 5 to 9 s each on 4 vCPUs (AMD EPYC).", "Our DFT code, PBEsol+U relaxation (20 atoms, 72 k-points, spin-polarised, 7 steps): 59 s on 16 vCPUs (AMD EPYC).", "Our DFT code, PBEsol+U single point with band energies, 2 runs (20 atoms, 160 k-points, spin-polarised): 20 s (bands at 13 k-points) and 31 s (bands at 117 k-points) on 16 vCPUs (AMD EPYC).", "Our DFT code, PBEsol+U DFPT permittivity and Born charges with their ground state (20 atoms, 160 k-points, 640-point k-mesh for the field's response in a reduced basis, spin-polarised): 8.9 min on 16 vCPUs (AMD EPYC).", "phonopy, phonon spectrum and thermal properties from given force constants (20 atoms): 5 s on 4 vCPUs (AMD EPYC).", "phonopy, phonon density of states from given force constants (20 atoms): 3 s on 4 vCPUs (AMD EPYC).", "phonopy, phonon dispersion from given force constants (20 atoms): 3 s on 4 vCPUs (AMD EPYC).", "Together these used 55 vCPU-hours."]}}